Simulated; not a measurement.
{"formula": "Ge", "space_group": "P6_3/mmc", "property": "point defect", "of": {"defect": "Al on Ge's site", "site": ["Ge", "4e", 0, 0, 0.0932]}, "method": {"name": "HSE06 supercell at one k-point, with the atoms held where r²SCAN left them after a search in PBEsol, and corrected for its size", "program": "VASP 6.6.1, with our DFT code for the band gap and the permittivities, and pydefect 0.10.1 for the correction", "known_error": "Only two deep acceptors' levels were checked, which were 0.06 and 0.13 eV deeper than measured."}, "notes": ["Charges from +1 to −1 were calculated, in a supercell of 56 atoms whose images lie 10.6 Å apart. There, at one mean-value k-point, away from Γ, VASP relaxed eight defect structures with PBEsol, and then, with r²SCAN, the best at each charge that the defect held. A relaxation stops, often at its first step in the second functional, once it is predicted to gain under 4 meV more in the first or 8 meV in the second, and that gain is counted. One that runs out of steps may have up to 50 meV left. The size correction (after Kumagai and Oba) uses a static permittivity of 14.6 to 15.7 by axis, from our DFT code's perturbation theory with r²SCAN. That functional gives this crystal a direct gap of only 0.27 eV, so the permittivity is a rough one, from a coarse k-mesh that avoids the points of high symmetry. Of two sites it is on the one that is lowest at a charge of −1, by 0.00 eV in PBEsol. Its other charges were started only there, and on another site its levels may differ.", "Only the nearest neighbours are listed, so longer bonds may be left out.", "A shallow level's depth isn't the hybrid's own, since the model takes its mass and permittivity from the study in r²SCAN."], "caution": "The crystal's structure or ground state is in some doubt; see the notes after the results.", "values": {"host_band_gap_eV": 0.57, "stable_charges": [0, -1], "transition_levels": [{"charges": "0/-1", "above_valence_band_eV": 0.02, "below_conduction_band_eV": 0.55, "kind": "shallow acceptor"}]}, "measured": ["Measured on Ge (diamond, Fd-3m): defect level above the valence band 0.01 eV (for Al, acceptor).", "Measured on Ge (Fd-3m): defect level above the valence band 0.01 eV (for Al, acceptor, substitutional).", "Measured on Ge (Fd-3m): defect level above the valence band 11 meV (for Al, acceptor ionization energy).", "Measured on Ge (Fd-3m): defect level above the valence band 0.0102 eV (for Al, acceptor, ionization energy).", "Measured on Ge (diamond, Fd-3m): defect level above the valence band 0.0102 eV (for Al, acceptor, substitutional)."], "structure": {"cell": {"a": 4.004, "c": 13.144}, "sites": [["Ge", "4e", 0, 0, 0.0932], ["Ge", "4f", "1/3", "2/3", 0.1559]], "relaxed_in": "r²SCAN", "starting_structure": "a calculated one from the Materials Project"}, "ground_state": {"method": "r²SCAN", "program": "our DFT code", "energy_above_hull_meV_per_atom": 8, "magnetic_order": "none"}, "notes_on_the_results": {"notes": ["VASP then ran HSE06 on two of the defect's structures and on the perfect cell, with the atoms held. Those are the states that were stable in r²SCAN or might become so, and the hybrid hasn't tested any other charge. The valence-band top is the perfect cell's highest level, moved by r²SCAN's step from its k-point to the true top, and the gap of 0.6 eV is HSE06's by our DFT code.", "As the Fermi level rises through the gap, the defect's charge goes from 0 to −1. (0/−1) is shallow: no deeper state of its hole was found, and a hydrogen-like model with a calculated band mass of 0.36 free-electron masses binds it by roughly 0.022 eV. No positive state was found to be stable in the gap.", "Counting from the valence-band top, the study from r²SCAN's energies, in the same gap, has (0/−1) shallow, about 0.022 eV from the valence-band top by a hydrogen-like model.", "At a charge of −1, it has 4 Ge at 2.45 Å, where Ge had 4 Ge at 2.45 Å.", "The remaining notes are on the crystal's structure and ground state.", "Another structure of this formula, a measured one (COD 9011999) in space group Fd-3m, lies 7 meV per atom below the crystal.", "In r²SCAN, a gap as narrow as this crystal's is often half the real one, or less."]}, "run_times": {"this_property": ["Our DFT code, r²SCAN single point (8 atoms, 72 k-points): 5 s on 4 vCPUs (AMD EPYC).", "Our DFT code, HSE06 single point with band energies, 2 runs (8 atoms, 98 k-points): 35 s (bands at 1 k-point) and 49 s (bands at 3 k-points) on 16 vCPUs (AMD EPYC).", "Our DFT code, r²SCAN single point with band energies (8 atoms, 147 k-points, bands at 4 k-points): 6 s on 4 vCPUs (AMD EPYC).", "Our DFT code, r²SCAN DFPT permittivity and Born charges with their ground state (8 atoms, 72 k-points): 4.7 min on 4 vCPUs (AMD EPYC).", "Our DFT code, r²SCAN DFPT Γ-point phonons with their ground state (8 atoms, 72 k-points): 3.4 min on 16 vCPUs (AMD EPYC).", "pydefect, finite-size charge corrections, 8 runs: 2 to 3 s each on 4 vCPUs, summing to 19 s.", "Its runs, timed or not, include those on the perfect crystal, and the semilocal search for the defect's structures."]}}